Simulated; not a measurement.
{"formula": "InAlSe3", "space_group": "Cmc2_1", "property": "relaxed structure and formation energy", "method": {"name": "r²SCAN+rVV10", "program": "dft", "known_error": "On layered crystals in our tests, it missed measured formation enthalpies by 0.08 eV per atom and volumes by 1.9% on average. Its competing phases and elements may have used one too. Put on one zero, their energies agreed within 0.13 meV per atom in nine of ten, but about one magnetic run in fifty ended in another state."}, "notes": ["A learned potential took the relaxation's first steps, and DFT finished it. No distortion of lower symmetry was looked for, except any that an order of spins or orbitals brings, so the crystal may be unstable against one.", "The hull is built from a list of measured and predicted phases of these elements, in the same method. Most of those were relaxed by a learned potential and then loosely by DFT, which in a few left the potential's cell as it was.", "A label such as Se1 counts that element's sites, in the structure's order.", "The formation energy is relative to fcc In, fcc Al and trigonal Se.", "The gap in r²SCAN+rVV10 is typically 20 to 30% too narrow, by our tests."], "values": {"formation_energy_eV_per_atom": -0.839, "energy_above_hull_meV_per_atom": 8, "cohesive_energy_eV_per_atom": 3.74, "band_gap_eV": 1.61, "gap_is_direct": false, "least_direct_gap_eV": 1.72, "density_g_per_cm3": 4.9, "volume_Å3_per_atom": 25.69, "magnetic_order": "none", "dimensions_of_bonding": 2, "is_polar": true, "nearest_neighbours_Å": {"Al–Se": 2.36, "In–Se": 2.67}, "neighbours": {"In": "6 Se (2 at 2.67 and 4 at 2.80 Å) [InSe₆ octahedron, angles 85 to 97°]", "Al": "4 Se (1 at 2.36, 2 at 2.42 and 1 at 2.43 Å) [AlSe₄ tetrahedron, angles 102 to 126°]", "Se1": "2 Al at 2.42 Å (108° apart) and 1 In at 2.80 Å", "Se2": "1 Al at 2.43 Å and 3 In at 2.80 Å", "Se3": "1 Al at 2.36 Å and 2 In at 2.67 Å"}, "shortest_distances_of_other_pairs_Å": {"In–Al": 3.56, "In–In": 3.93, "Al–Al": 3.93}, "lowest_mixture_of_other_formulas": [{"formula": "Al2Se3", "space_group": "Pnma", "share_of_atoms": 0.5, "formation_energy_eV_per_atom": -0.996, "structure_is_by_analogy": true}, {"formula": "In2Se3", "space_group": "I4_1/amd", "share_of_atoms": 0.5, "formation_energy_eV_per_atom": -0.674, "structure_is_by_analogy": true}], "energy_above_that_mixture_meV_per_atom": -4}, "structure": {"cell": {"a": 3.927, "b": 20.327, "c": 6.438}, "sites": [["In", "4a", 0, 0.1652, 0], ["Al", "4a", 0, 0.3828, 0.0633], ["Se", "4a", 0, 0.0638, 0.7053], ["Se", "4a", 0, 0.2784, 0.2465], ["Se", "4a", 0, 0.3973, 0.6995]], "relaxed_in": "r²SCAN+rVV10", "before_relaxation": {"source": "a calculated one from the Alexandria database", "space_group": "Cmc2_1", "cell": {"a": 3.957, "b": 21.875, "c": 6.533}, "sites": [["In", "4a", 0, 0.1686, 0], ["Al", "4a", 0, 0.3748, 0.0649], ["Se", "4a", 0, 0.0739, 0.7044], ["Se", "4a", 0, 0.2773, 0.2481], ["Se", "4a", 0, 0.3901, 0.7024]]}}, "notes_on_the_results": {"notes": ["Through its 6 Se, In shares edges with 2 In and 2 Al, and corners with 4 In (In–Se–In 132°) and 3 Al. Through its 4 Se, Al shares edges with 2 In, and corners with 3 In and 2 Al (Al–Se–Al 108°).", "The strongest bonds, judged by their lengths, form layers, and the shortest contact between those is Se–Se at 3.91 Å.", "The crystal lies 8 meV per atom above another structure of this formula, one from the Materials Project in space group P6_1. That structure has a formation energy of −0.847 eV per atom and 26.7 Å³ per atom, and is listed with 30 atoms in its primitive cell. On its own mesh of k-points, that structure's gap is 2.2 eV in r²SCAN+rVV10.", "The Al₂Se₃ in the mixture lies 5 meV per atom below a measured form, which is in space group Cc (COD 2310488).", "No moments survive from a start with parallel spins.", "The band gap is indirect, from a point near k = (0.13, 0.38, 0) to Γ. At their nearest, the two edges' k-points lie 0.24 Å⁻¹ apart. The least direct gap lies at Γ. Here k is in the reciprocal axes of the conventional cell."]}, "run_times": {"relaxation_and_ground_state": ["The learned potential PET-MAD, first guess at the structure, which DFT may not use (10 atoms): 16 s on 4 vCPUs (AMD EPYC).", "r²SCAN+rVV10 single point (10 atoms, 36 k-points, spin-polarised): 18 s on 4 vCPUs (AMD EPYC).", "r²SCAN+rVV10 relaxation (10 atoms, 36 k-points, 8 steps): 38 s on 4 vCPUs (AMD EPYC).", "r²SCAN+rVV10 relaxation (10 atoms, 144 k-points, 2 steps): 12 s on 16 vCPUs (AMD EPYC).", "r²SCAN+rVV10 single point with band energies (10 atoms, 36 k-points, bands at 63 k-points): 11 s on 16 vCPUs (AMD EPYC).", "r²SCAN+rVV10 single point with band energies (10 atoms, 36 k-points, bands at 14 k-points): 15 s on 4 vCPUs (AMD EPYC).", "Together these used 12 vCPU-minutes."]}}